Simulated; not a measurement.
{"formula": "Cu6NbVTe8", "space_group": "P-42m", "property": "point defect", "of": {"defect": "Cu vacancy", "site": ["Cu", "2f", 0.5, 0, 0.5]}, "method": {"name": "r²SCAN+rVV10 supercell at one k-point, searched from several starting structures in PBEsol, corrected for its size, and set against HSE06's band edges", "program": "VASP 6.6.1, with our DFT code for the band edges and the permittivity, and pydefect 0.10.1 for the correction"}, "notes": ["The remaining notes are on the crystal's structure and ground state.", "r²SCAN+rVV10 puts Cu's and Ag's filled d levels too high, so such a compound's gap is typically 0.6 to 1.1 eV too narrow, and can close."], "caution": "Some of these results are doubtful; see the notes after them.", "values": {"host_band_gap_eV": 1.35, "stable_charges": [0, -1], "transition_levels": [{"charges": "0/-1", "above_valence_band_eV": 0.07, "below_conduction_band_eV": 1.29, "kind": "shallow acceptor"}], "formation_energy_with_fermi_level_at_valence_band_top_eV": {"0": 1.09, "-1": 1.16}, "formation_energy_with_fermi_level_in_mid_gap_eV": 0.48, "growth_for_these_energies": {"favours_the_defect": "most", "chemical_potentials_from_elements_at_0_K_eV": {"Cu": -0.19}, "in_equilibrium_with": ["elemental Te", "solid Cu₃NbTe₄ from the Materials Project", "solid VTe₂ (structure by analogy)"]}, "opposite_growth": {"chemical_potentials_from_elements_at_0_K_eV": {"Cu": 0.0}, "in_equilibrium_with": ["elemental Cu"], "adds_to_formation_energy_eV": 0.19}}, "structure": {"cell": {"a": 5.877, "c": 11.739}, "sites": [["Cu", "2e", 0.5, 0, 0], ["Cu", "2f", 0.5, 0, 0.5], ["Cu", "2g", 0, 0, 0.2506], ["Nb", "1a", 0, 0, 0], ["V", "1c", 0, 0, 0.5], ["Te", "4n", 0.252, 0.252, 0.3745], ["Te", "4n", 0.2606, 0.2606, 0.8691]], "relaxed_in": "r²SCAN+rVV10", "starting_structure": "a guess, made by putting other elements into another crystal's structure, and relaxing or resizing it with learned potentials"}, "ground_state": {"method": "r²SCAN+rVV10", "program": "our DFT code", "energy_above_hull_meV_per_atom": 0, "magnetic_order": "none"}, "notes_on_the_results": {"notes": ["Charges from +1 to −1 were calculated, in a supercell of 64 atoms whose images lie 11.8 Å apart. There, at one mean-value k-point, away from Γ, VASP relaxed eight defect structures with PBEsol, and then, with r²SCAN+rVV10, the best at each charge that the defect held. A relaxation stops, often at its first step in the second functional, once it is predicted to gain under 4 meV more in the first or 8 meV in the second, and that gain is counted. One that runs out of steps may have up to 50 meV left. The size correction (after Kumagai and Oba) uses a static permittivity of 10.5 to 10.6 by axis. Of three sites it is on the one that is lowest at a charge of −1, by 0.04 and 0.09 eV in PBEsol. Its other charges were started only there, and on another site its levels may differ.", "Aligned by the mean electrostatic potential, HSE06's valence-band top lies 0.33 eV below r²SCAN+rVV10's, and its conduction-band bottom 0.23 eV above r²SCAN+rVV10's, whose gap is 0.79 eV with the supercell's settings. These values leave out spin–orbit coupling, which narrows the ground state's gap by 0.08 eV. Unless it is said below, a deep level stays put while those edges move, so its depth changes by that edge's shift.", "The level (0/−1) is shallow: no deeper state of its hole was found by a search that began in PBEsol, and a hydrogen-like model with a calculated band mass of 0.54 free-electron masses binds it by roughly 0.065 eV.", "At a charge of −1, its 4 nearest Te (at first 2.55 Å away) move about 0.15 Å inwards, and its 2 nearest V (at first 2.94 Å away) move about 0.05 Å outwards.", "With the Fermi level at the valence-band top, the formation energy is 1.51 eV at a charge of +1. By these runs that charge is never stable, and in a larger cell the defect may not keep it.", "With the Fermi level less than 0.19 eV below the conduction-band bottom its energy is below zero, so it would form until it had pushed the Fermi level back."], "on_the_method": {"known_error": "This sort of defect wasn't checked systematically, but donors' levels deeper than 0.1 eV were 0.4 eV from measured ones on average, and anion vacancies' 0.6 eV; formation energies were 0.5 eV off for Schottky and Frenkel pairs, nearly all in halides, and a like calculation of neutral oxygen vacancies was 0.8 eV off."}}, "run_times": {"this_property": ["Our DFT code, r²SCAN single point, 2 runs (16 atoms): 22 s (32 k-points) and 39 s (100 k-points) on 4 vCPUs (AMD EPYC).", "Our DFT code, r²SCAN single point with band energies (16 atoms, 64 k-points, bands at 59 k-points): 23 s on 16 vCPUs (AMD EPYC).", "Our DFT code, r²SCAN single point with band energies, 2 runs (16 atoms): 32 s (64 k-points, bands at 13 k-points) and 33 s (75 k-points, bands at 4 k-points) on 4 vCPUs (AMD EPYC).", "Our DFT code, HSE06 single point with band energies (16 atoms, 75 k-points, bands at 5 k-points): 3.9 min on 32 vCPUs (AMD EPYC).", "Our DFT code, r²SCAN DFPT Γ-point phonons, permittivity and Born charges with their ground state (16 atoms, 64 k-points, further k-points of its own for the field's response): 2.1 min on 16 vCPUs (AMD EPYC).", "pydefect, finite-size charge corrections, 9 runs: 2 to 4 s each on 4 vCPUs, summing to 26 s.", "Its runs, timed or not, include those on the perfect crystal, and any on an element, but not those behind its hull of competing phases."]}}